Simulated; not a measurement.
{"formula": "Hf4RuIr3", "space_group": "I4/mmm", "property": "Mössbauer parameters", "of": {"nucleus": "193Ir"}, "method": {"name": "r²SCAN", "program": "dft", "known_error": "These runs use's own PAW data, which differ from the ground state's."}, "notes": ["Spin–orbit coupling is left out, which can move the gradients at and beside Hf and Ir. In our tests it moved some heavy elements' by next to nothing, and Bi's in Bi₂Se₃ by over half."], "structure": {"cell": {"a": 4.506, "c": 13.685}, "sites": [["Hf", "8g", 0, 0.5, 0.1243], ["Ru", "2a", 0, 0, 0], ["Ir", "2b", 0, 0, 0.5], ["Ir", "4e", 0, 0, 0.2361]], "relaxed_in": "r²SCAN", "starting_structure": "a calculated one from the Alexandria database"}, "values": {"sites": {"Ir1": {"isomer_shift_mm_per_s": 1.51, "quadrupole_splitting_mm_per_s": 1.43, "Vzz_1e21_V_per_m2": 9.28, "asymmetry": 0, "Vzz_axis": "along c"}, "Ir2": {"isomer_shift_mm_per_s": 1.42, "quadrupole_splitting_mm_per_s": -1.41, "Vzz_1e21_V_per_m2": -9.17, "asymmetry": 0, "Vzz_axis": "along c"}}, "mean_isomer_shift_mm_per_s": 1.45}, "ground_state": {"method": "r²SCAN", "program": "dft", "energy_above_hull_meV_per_atom": 74, "magnetic_order": "none"}, "notes_on_the_results": {"notes": ["The parameters are for atoms at rest. Velocities are for the γ ray of 73 keV. The splitting has the sign of eQVzz, for the ground level's tabulated quadrupole moment Q of +751 mb (Stone, IAEA, INDC(NDS)-0833, 2021). A site's number counts its element's sites in the structure's order.", "By Löwdin's projections in the DFT code, Ir1's d orbitals hold 7.99 electrons, and dxy + dx²−y² − (dxz + dyz)/2 − dz² is −0.14, with z along the axis of Vzz; Ir2's d orbitals hold 7.99 electrons, and dxy + dx²−y² − (dxz + dyz)/2 − dz² is −0.05, with z along the axis of Vzz. These counts move charge from anions to cations, so they compare only between sites with like neighbours, and to about 0.03 electron. A positive imbalance makes Vzz more positive, but uneven p orbitals, which aren't counted, often outweigh it.", "The isomer shift is against Ir metal, from the density at the nucleus by a straight line that is fitted to the measured shifts of 7 sites. So few sites make the known error itself unsure, and five of them are complex ions, which we calculated in salts of our own choice."]}, "run_times": {"this_property": ["r²SCAN single point with electric field gradients (8 atoms, 3,087 k-points): 2.8 min on 4 vCPUs (Intel Xeon).", "r²SCAN single point with electric field gradients on a coarser k-mesh as a check (8 atoms, 1,600 k-points): 89 s on 4 vCPUs (Intel Xeon).", "r²SCAN single point (8 atoms, 800 k-points): 43 s on 4 vCPUs (Intel Xeon).", "Together these used 20 vCPU-minutes."]}}